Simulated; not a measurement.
{"formula": "CaZn7O8", "space_group": "P3m1", "property": "pair of antisites", "of": {"defect": "Ca and Zn on each other's sites", "charge": 0}, "method": {"name": "r²SCAN supercell, relaxed in a fixed cell", "program": "dft", "known_error": "It wasn't checked against measurement; in our tests larger cells changed it by up to 0.52 eV, and may change it by more where the two atoms aren't neighbours or leave their sites."}, "notes": ["Two nearby atoms of unlike elements, from among Ca and Zn, were exchanged in a supercell of 96 atoms that repeats every 10.5 Å, and all atoms were relaxed in the fixed cell.", "Only the neutral defect was calculated, though in a crystal with a gap a charged one may cost less.", "An element's sites are numbered in the order in which the structure lists them.", "The remaining notes are on the crystal's structure and ground state.", "The gap of an oxide of Zn, Cd, In or tetravalent Sn in r²SCAN is often half the real one."], "values": {"energy_to_exchange_two_nearby_atoms_eV": -0.36}, "structure": {"cell": {"a": 6.603, "c": 5.249}, "sites": [["Ca", "1a", 0, 0, 0], ["Zn", "1b", "1/3", "2/3", 0.4979], ["Zn", "3d", 0.5001, 0.4999, 0.9969], ["Zn", "3d", 0.8285, 0.1715, 0.5015], ["O", "1a", 0, 0, 0.4311], ["O", "1b", "1/3", "2/3", 0.88], ["O", "3d", 0.4987, 0.5013, 0.3769], ["O", "3d", 0.8196, 0.1804, 0.8735]], "relaxed_in": "r²SCAN", "starting_structure": "a calculated one, made by putting other elements into a structure from the Materials Project or the Crystallography Open Database and relaxing it with the learned potential PET-OMat"}, "ground_state": {"method": "r²SCAN", "program": "dft", "energy_above_hull_meV_per_atom": 39, "magnetic_order": "none"}, "notes_on_the_results": {"notes": ["The cheapest pair is Ca–Zn1 (4.63 Å), whose exchange takes −0.36 eV. Since that is below zero, the crystal is lower with some atoms exchanged than in this order.", "The mean distance to the atoms that were nearest to each site goes from 2.19 to 1.97 Å with Zn on Ca's site (4 O) and from 2.00 to 2.22 Å with Ca on Zn1's site (4 O).", "The crystal's gap in r²SCAN is 1.55 eV, and the swap leaves no level deep in it, and no free electrons or holes.", "A learned potential (PET-OMat) gave DFT its first guesses, and found no other low minimum by pushing the atoms around this pair, leaving aside any in which it goes back. Also relaxed: Ca–Zn1 (4.62 Å), 0.05 eV higher; Ca–Zn3 (3.27 Å), 0.11 eV higher; Ca–Zn3 (3.28 Å), 0.12 eV higher; Ca–Zn2 (3.30 Å), 0.32 eV higher."]}, "run_times": {"this_property": ["The learned potential PET-OMat, relaxations of a supercell with an antisite pair (96 atoms, 5 defect positions): 51 s on 16 vCPUs (AMD EPYC).", "r²SCAN relaxation in a fixed cell, 6 runs (96 atoms, 2×2×2 k-mesh): from 27 s (4 steps) to 53 s (5 steps) on 16 vCPUs (AMD EPYC), summing to 3.7 min.", "r²SCAN single point, 14 runs (96 atoms): from 35 s (2×2×2 k-mesh, spin-polarised) to 69 s (3×3×3 k-mesh) on 16 vCPUs (AMD EPYC), summing to 11 min.", "r²SCAN single point, 2 runs (16 atoms): 10 s (48 k-points) and 18 s (162 k-points) on 4 vCPUs (AMD EPYC).", "Together these used 4.3 vCPU-hours.", "Its runs, timed or not, include those on the perfect crystal."]}}